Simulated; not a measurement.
{"formula": "NaCa2LaSe4", "space_group": "P2/m", "property": "effective masses", "method": {"name": "r²SCAN+rVV10 without spin–orbit coupling or phonons, as the bare bands' conductivity masses, averaged over each edge's carriers at 300 K", "program": "The DFT code and BoltzTraP2 26.3.1", "known_error": "In our tests against HSE06 with spin–orbit coupling, r²SCAN's mean masses were 8% off for the electrons of 12 semiconductors and 13% off for the holes of nine, which were mostly too light."}, "notes": ["A carrier's mass is the harmonic mean over directions.", "The distance to the next band is the least at one k-point, among the states within 0.1 eV of the edge.", "The remaining notes are on the crystal's structure and ground state.", "The gap in r²SCAN+rVV10 is typically 20 to 30% too narrow, by our tests."], "values": {"electron_mass_mₑ": 0.5, "electron_masses_by_direction_mₑ": {"along [101]": 0.34, "along b": 0.36, "along [10−1]": 4.1}, "electron_density_of_states_mass_mₑ": 0.75, "effective_density_of_conduction_states_at_300_K_per_cm3": 1.6e+19, "conduction_bottom_at": "Γ", "distance_to_the_next_conduction_band_eV": 1.45, "hole_mass_mₑ": 1.1, "hole_masses_by_direction_mₑ": {"at 14° from [101]": 0.66, "at 13° from [10−1]": 1.5, "along b": 1.8}, "hole_density_of_states_mass_mₑ": 1.4, "effective_density_of_valence_states_at_300_K_per_cm3": 4.2e+19, "valence_top_at": "Γ", "distance_to_the_next_valence_band_eV": 0.0}, "structure": {"cell": {"a": 7.251, "b": 4.26, "c": 7.315, "beta": 108.8}, "sites": [["Na", "1a", 0, 0, 0], ["Ca", "1f", 0, 0.5, 0.5], ["Ca", "1g", 0.5, 0, 0.5], ["La", "1e", 0.5, 0.5, 0], ["Se", "2m", 0.2484, 0, 0.7461], ["Se", "2n", 0.2566, 0.5, 0.2578]], "relaxed_in": "r²SCAN+rVV10", "starting_structure": "a calculated one from the Alexandria database"}, "ground_state": {"method": "r²SCAN+rVV10", "program": "dft", "energy_above_hull_meV_per_atom": 21, "magnetic_order": "none"}, "run_times": {"this_property": ["r²SCAN+rVV10 single point with band energies, 2 runs (8 atoms, 48 k-points): 16 s (bands at 1 k-point) and 30 s (bands at 75 k-points) on 4 vCPUs (Intel Xeon).", "r²SCAN+rVV10 single point with band energies, 4 runs (8 atoms, 48 k-points): from 8 s (bands at 263 k-points) to 14 s (bands at 320 k-points) on 16 vCPUs, summing to 43 s.", "BoltzTraP2, band interpolation and Boltzmann transport (8 atoms, 4 bands, 592 irreducible k-points): 7 s on 4 vCPUs (AMD EPYC).", "Together these used 15 vCPU-minutes."]}}